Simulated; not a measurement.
{"property": "adsorption energy", "adsorbate": "C6H6", "adsorbate_name": "benzene", "adsorbate_formula": "C6H6", "surface": "TiN(111), with a full layer of O in the places of the next N", "series": ["Adsorption of substituted benzenes on TiN(111), with a full layer of O in the places of the next N, changing the substituent", "Adsorption of aromatic rings on TiN(111), with a full layer of O in the places of the next N, changing the ring", "Adsorption of C6H6 on TiN(111), changing how the surface is ended"], "definition": "The energy of the slab with one adsorbate, less those of the relaxed clean slab and the free adsorbate, so that a negative one means binding. It has no zero-point, thermal or spin–orbit term.", "method": "Plane-wave PAW DFT, with a dipole correction and Gaussian smearing of 0.2 eV, extrapolated to none. r²SCAN+rVV10 relaxed the slabs at a cutoff of 570 eV with a shifted 2×2 mesh, and their energies are single points with a shifted 3×3 mesh. rev-vdW-DF2 and vdW-DF2 each relaxed the lowest structure and its references again, with no search of its own (so a looser form may be lower in it) and with the slab scaled to its own lattice, at 510 eV (570 for vdW-DF2). The free adsorbate is in a box, at Γ with 0.01 eV of smearing, relaxed from a conformer that the learned potential OrbMol chose. The DFT code's cutoffs are the middle of a smooth edge, and its single points have its search for lower electronic states. The slab's runs have no spin.", "slab": "The slab was cut from the bulk crystal, with 7 atomic layers, of which 4 are Ti. The lowest 3 are held at the bulk's places. A held layer of O covers its back. Its cell has 48 Ti, 36 N and 24 O, and one adsorbate on one side, which is 1.08 per nm².", "search": "The learned potential PET-MAD with D3 and another learned potential proposed poses from 240 starts and 54 further moves. DFT took a few steps in 5 trials, and went on to relax 2. The search was for the whole molecule, and didn't look for its reactions, whose products may lie much lower. Starts were put in contact, so a barrier may lie between the gas and a structure here.", "known_errors": "This sort of face wasn't checked against measurements. On others r²SCAN+rVV10 mostly bound small adsorbates too strongly, with mean errors of 23% for atoms, radicals and CO on bare metals, 31% for other molecules there and 41% on bare conducting compounds. Against the RPA on its own structures, on Cu, Ru, Mo and TiN, r²SCAN+rVV10 bound molecules more strongly by 0.42 eV on average (44%, in 38 cases), and atoms and radicals by 0.45 eV (12%, in 17). rev-vdW-DF2 did so by 21% and 13%. In 70 random cases, two searches that were at least as thorough as this one differed by over 0.05 eV in five (by up to 1.2 eV, or about 50%), and in a sixth only one of them found a minimum with the molecule whole. So a lower structure is missed in a few per cent or more. In 25 cases, 1.3 to 2 times the area moved the energy by 0.02 eV on average (1%), and 0.19 at most. On ten metallic faces two more held layers moved CO's and O's energies by 0.06 eV on average (2%), and by 0.13 at most.", "notes": ["The full, ordered layer is an idealised ending."], "adsorption_energy_eV": {"r²SCAN+rVV10": -0.53, "rev-vdW-DF2": -0.44}, "log10_of_the_desorption_rate_per_s": {"about": "Only an estimate, which takes the binding energy for the barrier. Its prefactor of 1e16 per second is assumed, and could be off by two or three powers of ten. Each 0.1 eV of error in the energy is about another, and r²SCAN+rVV10 mostly binds too strongly, so the true rate is probably higher, and may lie outside the range. A reaction may come first.", "150 °C": {"r²SCAN+rVV10": 10, "range_over_the_functionals": [10, 11]}, "300 °C": {"r²SCAN+rVV10": 11, "range_over_the_functionals": [11, 12]}}, "in_r²SCAN+rVV10": {"geometry": {"about": "A bond here is a distance within 0.4 Å of the sum of two covalent radii, or 0.3 Å with H.", "binding": "No atom of it is within bonding distance of the surface, and it has no ordinary hydrogen bond.", "pair_that_comes_nearest_to_a_bond_ang": {"adsorbate C to surface Ti": 3.77}, "height_of_its_lowest_C_over_the_outermost_O_ang": 2.84, "largest_move_in_the_slab_but_for_H_ang": {"O": 0.03}, "shortest_distance_to_its_periodic_images_ang": 5.4}, "parts_of_the_energy_eV": {"straining_the_slab": 0.01, "straining_the_adsorbate": 0.0, "between_its_periodic_images_without_the_slab": 0.0, "joining_the_two_in_those_shapes": -0.54}, "rVV10's_term_within_the_whole_eV": -0.38, "bader_charges_e": {"net_on_the_adsorbate's_atoms": 0.05}, "dipole_of_the_free_adsorbate_debye": 0.0, "work_function_clean_and_covered_eV": [5.64, 5.51], "d_band_centre_of_the_clean_site_from_the_fermi_level_eV": {"Ti": 0.69}, "other_relaxed_structures": [{"binding": "6 of its C are each bonded to 1 Ti of the surface. Within the slab 3 Ti–N bonds opened.", "closest_bonds": ["adsorbate C (which had bonds to 2 C and 1 H) to surface Ti (which had 3 N and 3 O among its neighbours), 2.61 Å", "adsorbate C (which had bonds to 2 C and 1 H) to surface Ti (which had 3 N and 3 O among its neighbours), 2.61 Å"], "energy_from_the_same_zero_eV": -0.22}], "structure": {"about": "In Å, from the slab's nearest atom, with z along the outward normal.", "cell_ang": [[10.347, 0.0, 0.0], [-5.174, 8.961, 0.0], [0.0, 0.0, 30.0]], "adsorbate": ["C 1.84 0.29 2.84", "C 1.18 1.51 2.84", "C 1.91 2.70 2.86", "C 3.30 2.66 2.87", "C 3.96 1.44 2.86", "C 3.23 0.25 2.85", "H 1.28 -0.63 2.82", "H 0.10 1.54 2.83", "H 1.39 3.65 2.85", "H 3.86 3.59 2.87", "H 5.04 1.41 2.86", "H 3.75 -0.70 2.84"], "nearest_atoms_of_the_slab": ["O 0.00 0.00 0.00", "O 2.59 -1.49 0.00", "O 0.00 2.99 0.00", "O 5.18 0.00 0.00", "O 2.59 1.49 -0.03", "O 2.59 4.48 0.00", "O 5.18 2.99 0.00", "Ti 0.86 1.51 -0.91", "Ti 3.46 0.00 -0.91", "Ti 3.46 3.00 -0.91", "Ti 0.87 -1.48 -0.93", "O 0.00 -2.99 0.01", "O -2.58 1.49 0.00"]}}, "as_the_other_functionals_relaxed_it": {"rev-vdW-DF2": {"lattice_longer_by_percent": 0.1, "distance_from_its_C_to_Ti_ang": 3.86}, "vdW-DF2": {"lattice_longer_by_percent": 2.5, "distance_from_its_C_to_Ti_ang": 3.82, "note": "Relaxed again without the adsorbate, its slab ended 0.02 eV below its first form in this functional, and its energies count from that lower one."}}, "orbital_levels_from_the_vacuum_eV": {"about": "An empty level within 1.2 eV of the vacuum is left out.", "r²SCAN+rVV10": {"free_adsorbate": {"highest_filled": -6.51}}}, "runs_below": "They are those on the slab with its adsorbate, and any that ran out of memory. The references' had like inputs, and are left out with their warnings. The first steps were stopped after six on purpose, which the DFT code can call a failure.", "run_times": ["relaxations with a learned potential, and not DFT (120 atoms): 36 s on one shared H100.", "search for poses with the learned potential PET-MAD-S 1.6.0 and D3 (120 atoms): 800 s on 16 vCPUs (Intel Xeon).", "r²SCAN+rVV10 first steps from several poses in the DFT code, 2 runs (120 atoms): 538 to 2,247 s each on 8 vCPUs (Intel Xeon).", "r²SCAN+rVV10 relaxation, 2 runs (120 atoms): 71 to 651 s each on 8 vCPUs (AMD EPYC).", "run in the DFT code that needed more memory, 2 runs: 558 to 576 s each on 8 vCPUs (AMD EPYC).", "r²SCAN+rVV10 single point (120 atoms): 304 s on 16 vCPUs (AMD EPYC).", "r²SCAN+rVV10 single point (120 atoms): 598 s on 8 vCPUs (Intel Xeon).", "rev-vdW-DF2 relaxation (120 atoms): 361 s on 8 vCPUs (Intel Xeon).", "rev-vdW-DF2 single point (120 atoms): 127 s on 8 vCPUs (AMD EPYC).", "vdW-DF2 relaxation (120 atoms): 756 s on 8 vCPUs (AMD EPYC).", "vdW-DF2 single point (120 atoms): 134 s on 8 vCPUs (AMD EPYC)."]}